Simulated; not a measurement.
{"formula": "VRh", "space_group": "Cmmm", "property": "pair of antisites", "of": {"defect": "Rh and V on each other's sites", "charge": 0}, "method": {"name": "r²SCAN supercell, relaxed in a fixed cell", "program": "dft", "known_error": "It wasn't checked against measurement; in seven tests a larger cell changed it by up to 0.34 eV, and may change it by more where the two atoms aren't neighbours or leave their sites."}, "notes": ["Those differ slightly, which adds to the error of any difference between the runs, and can by itself fail a check.", "Two nearby atoms of unlike elements, from among Rh and V, were exchanged in an antiferromagnetic supercell of 64 atoms that repeats every 10.4 Å, and all atoms were relaxed in the fixed cell."], "caution": "The crystal's structure or ground state is in some doubt; see the notes after the results.", "structure": {"cell": {"a": 5.744, "b": 6.7, "c": 2.793}, "sites": [["V", "4g", 0.2055, 0, 0], ["Rh", "4j", 0, 0.2836, 0.5]], "relaxed_in": "r²SCAN", "starting_structure": "a calculated one from the Materials Project"}, "values": {"energy_to_exchange_two_nearby_atoms_eV": 1.62}, "ground_state": {"method": "r²SCAN", "program": "dft", "energy_above_hull_meV_per_atom": 0, "magnetic_order": "antiferromagnetic", "kind_of_order_is_decided_in_this_method": false}, "notes_on_the_results": {"notes": ["The pair is Rh–V (2.63 Å), whose exchange takes 1.62 eV.", "The mean distance to the atoms that were nearest to each site goes from 2.72 to 2.72 Å with V on Rh's site (7 V and 6 Rh, which end at 2.52 to 2.95 Å) and from 2.60 to 2.62 Å with Rh on V's site (2 V and 7 Rh, which end at 2.39 to 2.73 Å).", "The exchanged atoms' moments: V +1.3 μB, against +0.5 on its own site. Each is counted in a sphere whose size follows the atom's shortest bond, so part of a change can come from that. It has a net moment of 3.57 μB.", "A learned potential (PET-OMat) gave DFT its first guess, and found no other low minimum by pushing the atoms around this pair, leaving aside any in which it goes back.", "The remaining notes are on the crystal's structure and ground state.", "The magnetic order is undecided, since the lowest states are too close to rank with confidence. DFT often gives a metal weak moments that the real one lacks, so this one's may not be real."]}, "run_times": {"this_property": ["The learned potential PET-OMat, relaxations of a supercell with an antisite pair (64 atoms, 1 defect position): 20 s on 16 vCPUs (AMD EPYC).", "r²SCAN relaxation in a fixed cell, with its SCF unconverged (64 atoms, 16 k-points, spin-polarised): 26 min on 16 vCPUs (AMD EPYC).", "r²SCAN relaxation in a fixed cell (64 atoms, 16 k-points, spin-polarised, 6 steps): 4.6 h on 32 vCPUs (AMD EPYC).", "r²SCAN single point, with its SCF unconverged (64 atoms, 16 k-points, spin-polarised): 27 min on 16 vCPUs (AMD EPYC).", "r²SCAN single point (64 atoms, 16 k-points, spin-polarised): 46 min on 32 vCPUs (Intel Xeon).", "r²SCAN single point, 3 runs (spin-polarised): from 16 s (4 atoms, 3,072 k-points) to 3.0 min (64 atoms, 16 k-points) on 16 vCPUs, summing to 5.8 min.", "r²SCAN single point (4 atoms, 256 k-points, spin-polarised): 11 s on 4 vCPUs (AMD EPYC).", "r²SCAN single point (64 atoms, 192 k-points, spin-polarised): 16 min on 32 vCPUs (AMD EPYC).", "r²SCAN relaxation in a fixed cell (64 atoms, 16 k-points, spin-polarised, 4 steps): 2.2 min on 16 vCPUs (AMD EPYC).", "Together these used 195 vCPU-hours.", "Its runs, timed or not, include those on the perfect crystal."]}}